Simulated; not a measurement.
{"material": "amorphous Mg₀.₇Al₀.₃O₁.₁₅ on monolayer MoS₂", "family": "amorphous insulators on monolayer channels", "design": {"channel": "MoS2", "host": "Mg", "guest": "Al", "share": 0.3, "nitrogen": 0}, "what": "one periodic stack of amorphous Mg₀.₇Al₀.₃O₁.₁₅ and monolayer MoS₂, with two interfaces", "formula": "Al20Mg46Mo12H8O80S24", "method": "A stack is periodic, with one perfect trigonal prismatic sheet of 12 formula units between the two faces of a film of the insulator. The film was melted and quenched alone by the learned potential PET-MAD, with every mass set to 25 u, and four hydrogens on each face, which extra anions balance (two H₂O in an oxide). Restraints kept it within 21 Å, the anions apart, and each hydrogen on an anion near its face. That potential, with D3's dispersion, laid the sheet on the film and set the stack's height. Then r²SCAN+rVV10 relaxed its atoms for up to about eight steps at Γ, and r²SCAN at one other k-point lined up the sheet and the film's middle by the potentials at their atoms. The insulator's edges are medians over 6 cells of the glass alone, which PET-MAD quenched and r²SCAN relaxed. They are from PBE0 with 1/ε∞ of exact exchange, in one snapshot of PET-MAD's zero-point and 300 K vibrations. The sheet is cut from the 2H crystal, as r²SCAN+rVV10 relaxes that. Its edges are the free sheet's in HSE06, each moved as spin–orbit coupling moves r²SCAN's. The code is our DFT code, but for the crystal, the spin–orbit shifts and the glass's ε∞, which are VASP's.", "check_against_measurements": {"summary": "This method failed its check, against 20 barriers for holes by photoemission on MoS₂ and WS₂ of one or more layers. A change of insulator was 1.31 eV off (root mean square), where 0.5 was allowed and predicting no change gives 1.28. The values were 1.0 eV off, and the worst, one each of TiO₂ and ZnO, 2.5 eV. Three changes of channel on silica were 0.95 eV off, against 0.57. Six conduction edges by internal photoemission were from 0.4 eV too low to 1.4 eV too high. These figures are from before hydrogen was tethered to the anions in the melt. The channel's gap, which the barrier for electrons subtracts, is unchecked, as are the density, the permittivity and the bonds.", "properties": {}}, "caveats": ["The barriers rest on the dipoles of the film's faces, which the potential and the assumed amount of hydrogen set, and the standard errors leave that out. The potential feels no long-range field, and nothing keeps a film unpolarised. So a stack's barriers are for the film's middle, between faces whose own can differ by 2 eV. An insulator that is grown on a sheet may meet it quite differently, and its screening of the sheet's gap isn't included.", "A stack has a gap if r²SCAN gives it over 0.3 eV at its one k-point. The others are averaged in, and the mean is unsound if they are the majority.", "By our own rule, a cell is partly crystallised if its cations' strongest Bragg peak is over half a perfect crystal's. Glassy ones have 0.15 to 0.4 of it, and some lie between.", "The hybrid's gaps of these glasses can miss those of real films by about 2 eV either way. Silica's is 9.9 eV against a measured 8.9 (Afanas'ev and Stesmans, 2000).", "The quick quench leaves defects in some films, such as molecules of water, or silicon with under four anions."], "this_stack": {"electron_barrier_ev": 2.8, "hole_barrier_ev": 1.263, "r2scan_gap_at_one_k_point_ev": 0.652}, "mean_of_all_stacks": {"electron_barrier_ev": 3.014, "hole_barrier_ev": 1.044, "percent_with_a_gap": 100.0}, "partly_crystallised": false, "strongest_bragg_peak_of_the_cations": 0.161, "closest_pair_across_without_hydrogen": {"atoms": "S–O", "angstrom": 2.79}, "hydrogens_on_no_anion": 0, "oxygens_with_two_or_more_hydrogens": 0, "quench_ps": 15.0, "structure_from_learned_potential": {"lattice_angstrom": [[11.0, 0.0, 0.0], [-5.5, 9.526, 0.0], [0.0, 0.0, 25.656]], "sites_fractional": [["Mo", 0.1728, 0.6846, 0.0571], ["S", 0.8402, 0.3515, 0.9973], ["S", 0.8403, 0.3527, 0.1187], ["Mo", 0.3388, 0.0169, 0.0576], ["S", 0.0061, 0.6846, 0.9967], ["S", 0.0067, 0.6848, 0.1178], ["Mo", 0.1722, 0.1843, 0.0577], ["S", 0.8407, 0.8536, 0.9967], ["S", 0.8399, 0.8516, 0.1182], ["Mo", 0.3399, 0.5204, 0.056], ["S", 0.0056, 0.1846, 0.9974], ["S", 0.0075, 0.1865, 0.1188], ["Mo", 0.5066, 0.8519, 0.0577], ["S", 0.1706, 0.517, 0.9963], ["S", 0.1737, 0.5194, 0.1173], ["Mo", 0.5074, 0.3524, 0.057], ["S", 0.1729, 0.0179, 0.9968], ["S", 0.1724, 0.0173, 0.1179], ["Mo", 0.6739, 0.6859, 0.0571], ["S", 0.3383, 0.3499, 0.997], ["S", 0.3414, 0.3558, 0.116], ["Mo", 0.8401, 0.0186, 0.0581], ["S", 0.5082, 0.6879, 0.9965], ["S", 0.5061, 0.6847, 0.1174], ["Mo", 0.6739, 0.1851, 0.058], ["S", 0.3398, 0.8512, 0.9971], ["S", 0.3391, 0.8508, 0.1179], ["Mo", 0.8404, 0.518, 0.0575], ["S", 0.5061, 0.184, 0.9974], ["S", 0.5056, 0.1854, 0.118], ["Mo", 0.0061, 0.851, 0.0572], ["S", 0.6746, 0.5189, 0.9967], ["S", 0.6735, 0.5189, 0.1177], ["Mo", 0.0061, 0.3517, 0.0578], ["S", 0.6743, 0.0185, 0.9974], ["S", 0.673, 0.0182, 0.1187], ["O", 0.6765, 0.9942, 0.446], ["Mg", 0.6108, 0.069, 0.5048], ["Mg", 0.544, 0.0617, 0.7582], ["O", 0.4942, 0.1859, 0.6574], ["Mg", 0.214, 0.5412, 0.6312], ["Al", 0.0056, 0.9386, 0.7083], ["Mg", 0.7667, 0.9924, 0.6252], ["O", 0.8456, 0.3571, 0.6504], ["O", 0.4436, 0.1279, 0.5509], ["Mg", 0.1098, 0.1292, 0.3451], ["Al", 0.9297, 0.2141, 0.3055], ["O", 0.5764, 0.5058, 0.6149], ["Al", 0.4614, 0.8585, 0.6812], ["Mg", 0.5966, 0.5822, 0.8348], ["O", 0.4382, 0.3523, 0.7172], ["Mg", 0.3216, 0.56, 0.4011], ["Mg", 0.4073, 0.3901, 0.2549], ["Al", 0.578, 0.6703, 0.3187], ["O", 0.0018, 0.9244, 0.3365], ["O", 0.6266, 0.787, 0.5996], ["Al", 0.9302, 0.5146, 0.6846], ["Mg", 0.0777, 0.8053, 0.307], ["O", 0.1622, 0.4071, 0.4554], ["O", 0.297, 0.3301, 0.8033], ["Mg", 0.2692, 0.7834, 0.4877], ["O", 0.6776, 0.1095, 0.5837], ["O", 0.423, 0.452, 0.4167], ["O", 0.3993, 0.6857, 0.6625], ["Mg", 0.9002, 0.9214, 0.8175], ["Mg", 0.9473, 0.6798, 0.7936], ["Mg", 0.3992, 0.3008, 0.3676], ["Al", 0.5697, 0.2995, 0.523], ["Mg", 0.213, 0.9546, 0.7959], ["Mg", 0.1444, 0.2744, 0.2425], ["O", 0.27, 0.3008, 0.3131], ["O", 0.8608, 0.3404, 0.4129], ["O", 0.9596, 0.1568, 0.6345], ["Mg", 0.9644, 0.3602, 0.778], ["O", 0.3111, 0.2587, 0.6098], ["Mg", 0.7105, 0.4927, 0.3196], ["Al", 0.4196, 0.2813, 0.7837], ["O", 0.46, 0.6242, 0.7891], ["O", 0.471, 0.5183, 0.8921], ["O", 0.5685, 0.5232, 0.2891], ["O", 0.9866, 0.8228, 0.4404], ["O", 0.9722, 0.3272, 0.5507], ["O", 0.8975, 0.5288, 0.8539], ["O", 0.9817, 0.112, 0.2713], ["Mg", 0.8077, 0.0787, 0.7531], ["O", 0.9143, 0.6232, 0.341], ["Al", 0.7108, 0.3612, 0.4236], ["Al", 0.5085, 0.0834, 0.6075], ["Mg", 0.4014, 0.7787, 0.8066], ["Mg", 0.6521, 0.7905, 0.7539], ["O", 0.9935, 0.8219, 0.241], ["Mg", 0.1146, 0.5898, 0.8552], ["O", 0.3815, 0.7507, 0.4265], ["O", 0.3742, 0.5413, 0.5847], ["O", 0.0986, 0.0246, 0.8213], ["Mg", 0.7693, 0.6753, 0.6378], ["O", 0.785, 0.5419, 0.6838], ["Al", 0.4193, 0.411, 0.5765], ["Mg", 0.2252, 0.541, 0.2951], ["O", 0.9921, 0.2156, 0.3726], ["O", 0.1605, 0.115, 0.6947], ["Mg", 0.6406, 0.5195, 0.7328], ["O", 0.259, 0.9577, 0.4782], ["O", 0.9314, 0.8607, 0.6477], ["Al", 0.3435, 0.2141, 0.6704], ["Mg", 0.3639, 0.8318, 0.357], ["O", 0.9749, 0.5328, 0.7513], ["Mg", 0.7171, 0.0859, 0.8484], ["O", 0.8566, 0.718, 0.5569], ["Mg", 0.3394, 0.4638, 0.7395], ["Al", 0.0801, 0.2307, 0.6848], ["O", 0.4161, 0.6691, 0.3302], ["Mg", 0.8728, 0.7703, 0.3794], ["O", 0.477, 0.8699, 0.5156], ["Al", 0.258, 0.0595, 0.5321], ["O", 0.1012, 0.6373, 0.6599], ["Mg", 0.0294, 0.1774, 0.5604], ["Mg", 0.9135, 0.6648, 0.4905], ["Mg", 0.0867, 0.1994, 0.8138], ["Mg", 0.1018, 0.4953, 0.5132], ["O", 0.6044, 0.7078, 0.4764], ["Al", 0.5983, 0.5713, 0.4364], ["O", 0.6946, 0.8285, 0.2871], ["Al", 0.0384, 0.3765, 0.4057], ["Mg", 0.6192, 0.1982, 0.3133], ["O", 0.4058, 0.1171, 0.7827], ["Mg", 0.8952, 0.9107, 0.272], ["O", 0.8884, 0.9757, 0.556], ["Mg", 0.1893, 0.7861, 0.6071], ["O", 0.595, 0.4164, 0.8016], ["Mg", 0.6589, 0.381, 0.6386], ["O", 0.7478, 0.2209, 0.7823], ["O", 0.6205, 0.2333, 0.4709], ["Mg", 0.2704, 0.2963, 0.4634], ["O", 0.0631, 0.6211, 0.471], ["O", 0.1118, 0.4213, 0.8309], ["O", 0.319, 0.6702, 0.8749], ["O", 0.7484, 0.3706, 0.2774], ["O", 0.1464, 0.6724, 0.2736], ["O", 0.8592, 0.9331, 0.74], ["O", 0.033, 0.3753, 0.2759], ["O", 0.3697, 0.8573, 0.7365], ["Al", 0.1636, 0.9505, 0.4209], ["O", 0.0032, 0.2269, 0.7444], ["O", 0.7294, 0.521, 0.4514], ["O", 0.1372, 0.5285, 0.3679], ["O", 0.4672, 0.3791, 0.5143], ["Mg", 0.428, 0.7516, 0.5753], ["O", 0.6696, 0.6676, 0.3769], ["O", 0.7539, 0.1276, 0.3229], ["O", 0.6405, 0.9785, 0.6923], ["O", 0.2202, 0.6627, 0.5597], ["O", 0.173, 0.7561, 0.8128], ["O", 0.401, 0.9051, 0.6231], ["O", 0.6605, 0.2065, 0.8827], ["Al", 0.8243, 0.2914, 0.5874], ["O", 0.4784, 0.9912, 0.3124], ["Mg", 0.7297, 0.7925, 0.5359], ["O", 0.1502, 0.9272, 0.5776], ["O", 0.2085, 0.4079, 0.6816], ["O", 0.0644, 0.8347, 0.7387], ["Al", 0.9753, 0.8901, 0.5818], ["Mg", 0.1626, 0.7254, 0.7336], ["Mg", 0.9458, 0.4942, 0.2838], ["Al", 0.5421, 0.8249, 0.4602], ["Mg", 0.3109, 0.4885, 0.8477], ["O", 0.2333, 0.1363, 0.4049], ["Al", 0.5172, 0.6308, 0.6379], ["Mg", 0.7906, 0.1314, 0.3982], ["O", 0.5982, 0.931, 0.8002], ["O", 0.1954, 0.8436, 0.374], ["Mg", 0.0567, 0.6467, 0.3959], ["O", 0.2841, 0.2281, 0.2123], ["O", 0.712, 0.3626, 0.5664], ["O", 0.6204, 0.6627, 0.6953], ["O", 0.2965, 0.4809, 0.2323], ["Mg", 0.7155, 0.3463, 0.8282], ["O", 0.177, 0.1597, 0.5185], ["O", 0.8823, 0.083, 0.8348], ["O", 0.7777, 0.7124, 0.8059], ["Mg", 0.6178, 0.9477, 0.2926], ["O", 0.5965, 0.3229, 0.3687], ["H", 0.1749, 0.7078, 0.2388], ["H", 0.9864, 0.7836, 0.2069], ["H", 0.3091, 0.5253, 0.199], ["H", 0.2669, 0.134, 0.2125], ["H", 0.6221, 0.202, 0.9165], ["H", 0.4673, 0.4569, 0.9191], ["H", 0.3679, 0.6978, 0.9075], ["H", 0.8715, 0.5471, 0.8876]]}, "structure_after_r2scan": {"lattice_angstrom": [[11.0, 0.0, 0.0], [-5.5, 9.526, 0.0], [0.0, 0.0, 25.656]], "sites_fractional": [["Mo", 0.1494, 0.7073, 0.052], ["S", 0.8157, 0.3735, 0.9918], ["S", 0.8158, 0.373, 0.1139], ["Mo", 0.315, 0.0402, 0.0524], ["S", 0.9817, 0.7062, 0.9913], ["S", 0.9833, 0.7073, 0.113], ["Mo", 0.1487, 0.2064, 0.0524], ["S", 0.8158, 0.8741, 0.9914], ["S", 0.8163, 0.8732, 0.1134], ["Mo", 0.3156, 0.5409, 0.051], ["S", 0.9816, 0.2064, 0.9915], ["S", 0.9832, 0.2073, 0.1137], ["Mo", 0.4825, 0.874, 0.0528], ["S", 0.1468, 0.5396, 0.9908], ["S", 0.1499, 0.5408, 0.1128], ["Mo", 0.4823, 0.3742, 0.0522], ["S", 0.149, 0.0403, 0.991], ["S", 0.1481, 0.0397, 0.1131], ["Mo", 0.6497, 0.7069, 0.0524], ["S", 0.3138, 0.3719, 0.9912], ["S", 0.3157, 0.3758, 0.1119], ["Mo", 0.816, 0.0401, 0.0528], ["S", 0.4845, 0.709, 0.9916], ["S", 0.4817, 0.7059, 0.113], ["Mo", 0.6494, 0.2071, 0.0526], ["S", 0.3164, 0.8743, 0.9914], ["S", 0.3151, 0.8735, 0.1133], ["Mo", 0.8158, 0.5395, 0.053], ["S", 0.4821, 0.2068, 0.9917], ["S", 0.4819, 0.2075, 0.1132], ["Mo", 0.9826, 0.8738, 0.052], ["S", 0.6512, 0.5407, 0.9919], ["S", 0.6486, 0.5399, 0.1136], ["Mo", 0.982, 0.3733, 0.0525], ["S", 0.6496, 0.04, 0.992], ["S", 0.6492, 0.0404, 0.1137], ["O", 0.6799, 0.9898, 0.4455], ["Mg", 0.6148, 0.0626, 0.506], ["Mg", 0.5453, 0.057, 0.7614], ["O", 0.4978, 0.1742, 0.6603], ["Mg", 0.2184, 0.5322, 0.6332], ["Al", 0.008, 0.9305, 0.7106], ["Mg", 0.7716, 0.9814, 0.6271], ["O", 0.8538, 0.3497, 0.6531], ["O", 0.4497, 0.1189, 0.5522], ["Mg", 0.1155, 0.1229, 0.3456], ["Al", 0.9359, 0.2107, 0.3043], ["O", 0.5805, 0.4955, 0.617], ["Al", 0.4624, 0.8483, 0.6828], ["Mg", 0.6074, 0.5887, 0.8354], ["O", 0.4437, 0.3447, 0.719], ["Mg", 0.3275, 0.5565, 0.4018], ["Mg", 0.4158, 0.3849, 0.2535], ["Al", 0.5841, 0.6648, 0.317], ["O", 0.0034, 0.9199, 0.3353], ["O", 0.6301, 0.7767, 0.6004], ["Al", 0.9366, 0.5076, 0.6872], ["Mg", 0.0838, 0.8044, 0.3066], ["O", 0.1681, 0.4039, 0.4548], ["O", 0.3041, 0.3294, 0.8052], ["Mg", 0.2744, 0.7769, 0.4895], ["O", 0.6824, 0.0995, 0.587], ["O", 0.4283, 0.4459, 0.4164], ["O", 0.4035, 0.6749, 0.6658], ["Mg", 0.907, 0.9179, 0.8219], ["Mg", 0.9567, 0.6771, 0.799], ["Mg", 0.404, 0.2918, 0.3683], ["Al", 0.5754, 0.2919, 0.525], ["Mg", 0.217, 0.9533, 0.8007], ["Mg", 0.1533, 0.2742, 0.2434], ["O", 0.2794, 0.2835, 0.3099], ["O", 0.8662, 0.3358, 0.4123], ["O", 0.9643, 0.1461, 0.638], ["Mg", 0.9717, 0.3573, 0.7815], ["O", 0.3164, 0.2474, 0.6116], ["Mg", 0.7163, 0.4879, 0.3194], ["Al", 0.4249, 0.2786, 0.7858], ["O", 0.4672, 0.6255, 0.7899], ["O", 0.4792, 0.5183, 0.8942], ["O", 0.5781, 0.5204, 0.2863], ["O", 0.9925, 0.817, 0.4399], ["O", 0.9766, 0.3175, 0.5525], ["O", 0.9071, 0.5217, 0.8579], ["O", 0.9863, 0.1099, 0.2683], ["Mg", 0.8161, 0.076, 0.7577], ["O", 0.9214, 0.6204, 0.3405], ["Al", 0.7159, 0.3561, 0.4244], ["Al", 0.5124, 0.0742, 0.6091], ["Mg", 0.4042, 0.7768, 0.8089], ["Mg", 0.6504, 0.797, 0.7484], ["O", 0.0061, 0.8277, 0.239], ["Mg", 0.1221, 0.5858, 0.8591], ["O", 0.3872, 0.7472, 0.4267], ["O", 0.3782, 0.5315, 0.5865], ["O", 0.1067, 0.0247, 0.8295], ["Mg", 0.7742, 0.6647, 0.6381], ["O", 0.7907, 0.5334, 0.6854], ["Al", 0.4233, 0.4008, 0.5784], ["Mg", 0.2334, 0.5449, 0.2947], ["O", 0.0014, 0.215, 0.371], ["O", 0.165, 0.1072, 0.6981], ["Mg", 0.6452, 0.5115, 0.7332], ["O", 0.2646, 0.9519, 0.4798], ["O", 0.9352, 0.8512, 0.6501], ["Al", 0.3475, 0.205, 0.6727], ["Mg", 0.3704, 0.8325, 0.3589], ["O", 0.9821, 0.5293, 0.754], ["Mg", 0.7202, 0.0858, 0.851], ["O", 0.8619, 0.7102, 0.5583], ["Mg", 0.3491, 0.4636, 0.7396], ["Al", 0.0845, 0.223, 0.6882], ["O", 0.4235, 0.6648, 0.3299], ["Mg", 0.8783, 0.7655, 0.3789], ["O", 0.4833, 0.8624, 0.5164], ["Al", 0.2635, 0.0537, 0.5341], ["O", 0.107, 0.6321, 0.6625], ["Mg", 0.0354, 0.169, 0.5634], ["Mg", 0.9193, 0.6608, 0.491], ["Mg", 0.0935, 0.198, 0.8186], ["Mg", 0.1038, 0.4869, 0.5143], ["O", 0.611, 0.703, 0.4756], ["Al", 0.6043, 0.5669, 0.4352], ["O", 0.6982, 0.8225, 0.2844], ["Al", 0.0449, 0.3747, 0.4052], ["Mg", 0.6275, 0.1944, 0.3137], ["O", 0.4109, 0.1144, 0.7872], ["Mg", 0.9004, 0.9087, 0.271], ["O", 0.8934, 0.9673, 0.5583], ["Mg", 0.194, 0.7775, 0.6083], ["O", 0.5999, 0.4158, 0.8038], ["Mg", 0.664, 0.3705, 0.641], ["O", 0.7548, 0.2197, 0.7852], ["O", 0.6265, 0.2289, 0.4719], ["Mg", 0.2754, 0.291, 0.4648], ["O", 0.0684, 0.6155, 0.4716], ["O", 0.1169, 0.4156, 0.8356], ["O", 0.3277, 0.6674, 0.8775], ["O", 0.7576, 0.3668, 0.2776], ["O", 0.1516, 0.6714, 0.2726], ["O", 0.8643, 0.927, 0.7442], ["O", 0.0427, 0.3737, 0.2759], ["O", 0.3738, 0.854, 0.7378], ["Al", 0.1701, 0.9463, 0.423], ["O", 0.0104, 0.2232, 0.7484], ["O", 0.7354, 0.5175, 0.4504], ["O", 0.1428, 0.5272, 0.3673], ["O", 0.4723, 0.3703, 0.516], ["Mg", 0.4331, 0.7421, 0.5756], ["O", 0.6746, 0.6616, 0.3752], ["O", 0.7607, 0.1215, 0.3229], ["O", 0.6434, 0.9549, 0.6962], ["O", 0.2253, 0.6548, 0.5608], ["O", 0.1822, 0.7528, 0.8165], ["O", 0.4064, 0.8955, 0.6244], ["O", 0.6617, 0.2068, 0.886], ["Al", 0.8296, 0.2817, 0.5902], ["O", 0.4841, 0.9878, 0.3128], ["Mg", 0.7343, 0.7847, 0.5367], ["O", 0.1553, 0.9198, 0.5793], ["O", 0.2133, 0.3991, 0.6835], ["O", 0.0693, 0.8324, 0.7437], ["Al", 0.9801, 0.8816, 0.584], ["Mg", 0.1669, 0.7235, 0.7359], ["Mg", 0.9543, 0.4915, 0.2868], ["Al", 0.5476, 0.8198, 0.4603], ["Mg", 0.319, 0.4876, 0.848], ["O", 0.2372, 0.13, 0.4058], ["Al", 0.5219, 0.6218, 0.6393], ["Mg", 0.7994, 0.1273, 0.3985], ["O", 0.5988, 0.9321, 0.8039], ["O", 0.2009, 0.842, 0.3743], ["Mg", 0.0626, 0.6456, 0.3968], ["O", 0.2906, 0.2336, 0.2047], ["O", 0.716, 0.3509, 0.569], ["O", 0.626, 0.6548, 0.6968], ["O", 0.3063, 0.4813, 0.2332], ["Mg", 0.722, 0.3466, 0.83], ["O", 0.1825, 0.1536, 0.5197], ["O", 0.8852, 0.0797, 0.8386], ["O", 0.7982, 0.7106, 0.8166], ["Mg", 0.622, 0.9406, 0.2945], ["O", 0.6028, 0.3178, 0.3688], ["H", 0.1781, 0.7066, 0.2376], ["H", 0.995, 0.7826, 0.206], ["H", 0.3257, 0.5298, 0.2005], ["H", 0.2719, 0.1393, 0.2103], ["H", 0.5844, 0.1806, 0.9092], ["H", 0.4718, 0.4346, 0.9089], ["H", 0.3863, 0.6922, 0.9079], ["H", 0.8772, 0.5451, 0.8899]]}, "definitions": "The barrier for holes is the channel's valence edge less the insulator's, and that for electrons is the insulator's conduction edge less the channel's. By our own rule, the glass's valence edge passes over one filled level for every 20 anions, which in oxides usually puts it 0.2 to 0.7 eV under the highest, and with nitrogen can put it further. Its conduction edge passes over up to as many empty levels that are spread over fewer than ten atoms.", "run_times": ["r²SCAN and HSE06 on the channel in our DFT code, 2 runs (3 to 12 atoms): 8 to 30 s each on 16 vCPUs (AMD EPYC, Intel Xeon).", "melt, quench and vibrations of the glass with PET-MAD, 6 runs (129 atoms): 3,215 to 3,412 s each on 4 vCPUs (AMD EPYC).", "r²SCAN relaxation of the glass in our DFT code, 6 runs (129 atoms): 93 to 545 s each on 16 vCPUs (AMD EPYC, Intel Xeon).", "levels of the glass in our DFT code, once with HSE06 and twice with dielectric-dependent PBE0, 6 runs (129 atoms): 276 to 616 s each on 16 vCPUs (AMD EPYC, Intel Xeon).", "melt and quench of the film with PET-MAD, 16 runs (154 atoms): 995 to 3,412 s each on 4 vCPUs (AMD EPYC, Intel Xeon).", "relaxation of the sheet on the film with PET-MAD and D3, 16 runs (190 atoms): 307 to 845 s each on 4 vCPUs (AMD EPYC, Intel Xeon).", "r²SCAN+rVV10 relaxation of the stack in our DFT code, 16 runs (190 atoms): 71 to 178 s each on 16 vCPUs (AMD EPYC, Intel Xeon)."]}